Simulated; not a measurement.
{"formula": "C8H8O5", "space_group": "P-1", "property": "orbital make-up of the electronic states", "method": {"name": "r²SCAN+rVV10, with Löwdin's projections of the states", "program": "our DFT code", "known_error": "In our tests on 61 crystals, our DFT code and VASP agreed within 0.05 eV on a centre and 1 point on a share nine times in ten, but another choice of orbitals often changes a share by 10 to 60% of itself, and typically moves a centre by 0.1 eV, or by 0.3 for an early metal's d and 0.7 for a metal's p."}, "notes": ["Our DFT code projects the states on free atoms' orbitals, made orthogonal by Löwdin's method, and our own script averages over energy, so counts and shares are approximate.", "A shell's centre is the mean energy of the middle 80% of its filled states, over all its element's atoms, and its marks are the means around their 10% and 90% points. Its count includes its share of the bonds, so a formally empty shell has one too.", "What a shell has below the lowest energy that is counted, as in the 2s bands of N, O and F, is left out, so its count can be short.", "Energies are from the valence-band top, and states are counted down to −12 eV. A shell may have gaps between its marks, so its centre is a mean and needn't be a level. Weight in a distant band can pull a mark far out, and the centre too.", "The shares of the highest filled and the lowest empty state are means over any states that are degenerate with them. Those within 0.3 eV can differ, since a flatter band nearby can outweigh that state.", "The rest of the states lies in shells that aren't named, such as most elements' outer s, or in no orbital, as between the atoms.", "The remaining notes are on the crystal's structure and ground state.", "In a crystal of molecules, the gap in r²SCAN+rVV10 was typically 35 to 45% narrower than by G₀W₀ in our tests."], "values": {"filled_shells": {"C 2p": {"electrons_per_atom": 2.6, "centre_eV": -4.88, "lower_mark_eV": -9.5, "upper_mark_eV": -0.8}, "H 1s": {"electrons_per_atom": 0.7, "centre_eV": -5.32, "lower_mark_eV": -9.8, "upper_mark_eV": -2.1}, "O 2p": {"electrons_per_atom": 4.5, "centre_eV": -3.9, "lower_mark_eV": -8.5, "upper_mark_eV": -0.9}}, "shares_within_0.3_eV_of_the_valence_band_top_percent": {"C 2p": 86, "O 2p": 13, "H 1s": 1, "the rest": 1}, "shares_within_0.3_eV_of_the_conduction_band_bottom_percent": {"C 2p": 69, "O 2p": 27, "H 1s": 1, "the rest": 3}, "shares_of_the_highest_filled_state_percent": {"C 2p": 84, "O 2p": 13, "H 1s": 2, "the rest": 1}, "shares_of_the_lowest_empty_state_percent": {"C 2p": 69, "O 2p": 26, "H 1s": 1, "the rest": 4}}, "structure": {"cell": {"a": 6.804, "b": 7.38, "c": 8.944, "alpha": 110.98, "beta": 92.89, "gamma": 110.36}, "sites": [["C", "2i", 0.0691, 0.384, 0.1533], ["C", "2i", 0.1413, 0.7046, 0.3306], ["C", "2i", 0.1541, 0.3933, 0.2985], ["C", "2i", 0.1751, 0.209, 0.3147], ["C", "2i", 0.2021, 0.6053, 0.4154], ["C", "2i", 0.2939, 0.7038, 0.5895], ["C", "2i", 0.4058, 0.0165, 0.8301], ["C", "2i", 0.4167, 0.2372, 0.8781], ["H", "2i", 0.0104, 0.2593, 0.0324], ["H", "2i", 0.1474, 0.8623, 0.3643], ["H", "2i", 0.2576, 0.2366, 0.8548], ["H", "2i", 0.2852, 0.3749, 0.5473], ["H", "2i", 0.3005, 0.9337, 0.8934], ["H", "2i", 0.4373, 0.9889, 0.1494], ["H", "2i", 0.4848, 0.3257, 1.0086], ["H", "2i", 0.4826, 0.6832, 0.1891], ["O", "2i", 0.0609, 0.5715, 0.1723], ["O", "2i", 0.1252, 0.0419, 0.1969], ["O", "2i", 0.2476, 0.2281, 0.4624], ["O", "2i", 0.3166, 0.9028, 0.6558], ["O", "2i", 0.343, 0.6123, 0.6671]], "relaxed_in": "r²SCAN+rVV10", "starting_structure": "a measured one from the Crystallography Open Database"}, "ground_state": {"method": "r²SCAN+rVV10", "program": "our DFT code", "energy_above_hull_meV_per_atom": 225, "magnetic_order": "none"}, "notes_on_the_results": {"notes": ["The remaining notes are on the crystal's structure and ground state.", "Its volume ends 6% smaller than in the measured structure from which it began. The calculation leaves out thermal and zero-point expansion."]}, "run_times": {"this_property": ["Our DFT code, r²SCAN+rVV10 single point with density of states (42 atoms, 48 k-points, 567-point k-mesh for the density of states): 75 s on 16 vCPUs (AMD EPYC)."]}}